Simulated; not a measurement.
{"formula": "Y4CoPd3", "space_group": "Pmm2", "property": "orbital make-up of the electronic states", "method": {"name": "r²SCAN, with Löwdin's projections of the states", "program": "our DFT code", "known_error": "In our tests on 61 crystals, our DFT code and VASP agreed within 0.05 eV on a centre and 1 point on a share nine times in ten, but another choice of orbitals often changes a share by 10 to 60% of itself, and typically moves a centre by 0.1 eV, or by 0.3 for an early metal's d and 0.7 for a metal's p."}, "notes": ["Our DFT code projects the states on free atoms' orbitals, made orthogonal by Löwdin's method, and our own script averages over energy, so counts and shares are approximate.", "A shell's centre is the mean energy of the middle 80% of its filled states, over all its element's atoms, and its marks are the means around their 10% and 90% points. Its count includes its share of the bonds, so a formally empty shell has one too.", "Energies are from the Fermi level, and states are counted down to −12 eV, or −17 for Y 4d. A shell may have gaps between its marks, so its centre is a mean and needn't be a level. Weight in a distant band can pull a mark far out, and the centre too.", "Densities of states are of both spins, and are converged to about 5%, except beside narrow peaks and in dips. Those at the Fermi level are averaged over about 0.1 eV, so beside a steep edge they take in its tail.", "The rest of the states lies in shells that aren't named, such as most elements' outer s, or in no orbital, as between the atoms. Most metals' empty p shells aren't projected on, so their neighbours' counts and shares take in part of that weight.", "The d shell of Y is wide enough to take in part of the neighbours' states, so its weight in the filled states and at the Fermi level can be too high.", "The remaining notes are on the crystal's structure and ground state.", "r²SCAN puts the magnetic metals Cr, Fe and Co too low in energy beside many of their compounds, so one that has been made can seem unstable, most of all where that element is among its competing phases.", "r²SCAN can give a metal moments that are too large, or that the real one lacks, and can choose the wrong order."], "values": {"filled_shells": {"Y 4d": {"electrons_per_atom": 2.0, "centre_eV": -2.03, "lower_mark_eV": -4.1, "upper_mark_eV": -0.2}, "Pd 4d": {"electrons_per_atom": 9.3, "centre_eV": -3.44, "lower_mark_eV": -4.2, "upper_mark_eV": -2.3}, "Co 3d": {"electrons_per_atom": 7.9, "centre_eV": -1.58, "lower_mark_eV": -2.8, "upper_mark_eV": -0.6}}, "states_at_the_fermi_level_per_eV_per_atom": 0.65, "mean_states_per_eV_per_atom_in_ranges_from_the_fermi_level": {"−1.5 to 0 eV": 0.73, "−0.3 to 0 eV": 0.75, "0 to 0.3 eV": 0.64, "0 to 1.5 eV": 0.78}, "shares_at_the_fermi_level_percent": {"Y 4d": 59, "Co 3d": 11, "Pd 4d": 6, "the rest": 24}, "states_at_the_fermi_level_per_eV_per_atom_of_its_element": {"Y 4d": 0.77, "Pd 4d": 0.11, "Co 3d": 0.55}}, "structure": {"cell": {"a": 3.735, "b": 4.505, "c": 10.394}, "sites": [["Y", "1a", 0, 0, 0], ["Y", "1b", 0, 0.5, 0.2696], ["Y", "1c", 0.5, 0, 0.4992], ["Y", "1d", 0.5, 0.5, 0.7839], ["Pd", "1a", 0, 0, 0.7191], ["Pd", "1b", 0, 0.5, 0.5517], ["Pd", "1c", 0.5, 0, 0.2176], ["Co", "1d", 0.5, 0.5, 0.058]], "relaxed_in": "r²SCAN", "starting_structure": "a guess, made by putting other elements into a known structure and scaling its cell"}, "ground_state": {"method": "r²SCAN", "program": "our DFT code", "energy_above_hull_meV_per_atom": 47, "magnetic_order": "antiferromagnetic"}, "notes_on_the_results": {"notes": ["Within 1.5 eV of the Fermi level the density of states, per eV and atom and averaged over about 0.1 eV, is highest (1.04) at +1.30 eV. Within 1.5 eV of the Fermi level it is lowest (0.49) at −1.25 eV."]}, "run_times": {"this_property": ["Our DFT code, r²SCAN single point with density of states (16 atoms, 240 k-points, 1,080-point k-mesh for the density of states, spin-polarised): 3.8 min on 16 vCPUs (AMD EPYC)."]}}